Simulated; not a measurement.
{"formula": "AgCd2AlO4", "space_group": "I-42m", "property": "relaxed structure and formation energy", "method": {"name": "r²SCAN", "program": "dft", "known_error": "On oxides and halides in our tests, it missed measured formation enthalpies by 0.07 eV per atom and volumes by 1% on average. Its competing phases and elements may have used any of our builds. Put on one zero, their energies agreed within 0.13 meV per atom in nine of ten, but about one magnetic run in fifty ended in another state."}, "notes": ["A learned potential took the relaxation's first steps, and DFT finished it. No distortion of lower symmetry was looked for, except any that an order of spins or orbitals brings, so the crystal may be unstable against one.", "The hull is built from a list of measured and predicted phases of these elements, in the same method. Most of those were relaxed by a learned potential and then loosely by DFT, which in a few left the potential's cell as it was.", "In our tests the cohesive energies of 22 transition metals missed by 0.4 eV per atom on average, and a compound carries its elements' errors in proportion.", "The formation energy is relative to fcc Ag, hcp Cd, fcc Al and O₂ molecules.", "Our list of phases has no other structure of this formula, so none was compared.", "r²SCAN puts Cu's and Ag's filled d levels too high, so such a compound's gap is typically 0.8 to 1.5 eV too narrow, and can close."], "caution": "Some of these results are doubtful; see the notes after them.", "values": {"formation_energy_eV_per_atom": -1.626, "energy_above_hull_meV_per_atom": 93, "cohesive_energy_eV_per_atom": 4.12, "band_gap_eV": 0.28, "gap_is_direct": false, "least_direct_gap_eV": 0.66, "density_g_per_cm3": 6.14, "volume_Å3_per_atom": 14.32, "magnetic_order": "none", "dimensions_of_bonding": 3, "is_polar": false, "nearest_neighbours_Å": {"Al–O": 1.77, "Cd–O": 2.19, "Ag–O": 2.38}, "neighbours": {"Ag": "4 O at 2.38 Å [AgO₄, with angles of 100 and 130°]", "Cd": "4 O at 2.19 Å [CdO₄ tetrahedron, angles 107 to 114°]", "Al": "4 O at 1.77 Å [AlO₄ tetrahedron]", "O": "1 Al at 1.77 Å, 2 Cd at 2.19 Å and 1 Ag at 2.38 Å"}, "shortest_distances_of_other_pairs_Å": {"Ag–Cd": 3.37, "Cd–Al": 3.37, "Ag–Al": 3.62, "Cd–Cd": 3.62}, "lowest_mixture_of_other_formulas": [{"formula": "CdO", "space_group": "Fm-3m", "share_of_atoms": 0.5, "formation_energy_eV_per_atom": -1.257, "structure_is_from": "the Materials Project"}, {"formula": "AgAlO2", "space_group": "P6_3/mmc", "share_of_atoms": 0.5, "formation_energy_eV_per_atom": -2.182, "structure_is_from": "the Materials Project"}], "energy_above_that_mixture_meV_per_atom": 93}, "structure": {"cell": {"a": 5.116, "c": 8.756}, "sites": [["Ag", "2a", 0, 0, 0], ["Cd", "4d", 0, 0.5, 0.25], ["Al", "2b", 0, 0, 0.5], ["O", "8i", 0.2011, 0.2011, 0.3854]], "relaxed_in": "r²SCAN", "before_relaxation": {"source": "a calculated one from the Alexandria database", "space_group": "I-42m", "cell": {"a": 5.151, "c": 9.036}, "sites": [["Ag", "2a", 0, 0, 0], ["Cd", "4d", 0, 0.5, 0.25], ["Al", "2b", 0, 0, 0.5], ["O", "8i", 0.2007, 0.2007, 0.3861]]}}, "notes_on_the_results": {"notes": ["With a gap as narrow as this crystal's, r²SCAN can put the wrong valley lowest, as it does in Ge.", "Through its 4 O, Ag shares corners with 8 Cd and 4 Al. Through its 4 O, Cd shares corners with 4 Ag, 4 Cd (Cd–O–Cd 111°) and 4 Al. Through its 4 O, Al shares corners with 4 Ag and 8 Cd.", "No moments survive from a start with parallel spins.", "The band gap is indirect, from a point near k = (0.56, 0, 0) to Γ. The least direct gap lies at Γ. Here k is in the reciprocal axes of the conventional cell."]}, "run_times": {"relaxation_and_ground_state": ["The learned potential PET-MAD, first guess at the structure, which DFT may not use (8 atoms): 11 s on 4 vCPUs (AMD EPYC).", "r²SCAN single point, 5 runs (8 atoms): from 4 s (5×5×5 k-mesh, light settings) to 11 s (300 k-points) on 4 vCPUs, summing to 37 s.", "r²SCAN relaxation (8 atoms, 200 k-points, 7 steps): 15 s on 4 vCPUs (Intel Xeon Platinum 8375C).", "r²SCAN single point with band energies, 2 runs (8 atoms, 200 k-points): 6 s (bands at 27 k-points) and 23 s (bands at 113 k-points) on 4 vCPUs (Intel Xeon).", "Together these used 6.1 vCPU-minutes."]}}